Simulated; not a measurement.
{"formula": "RbLiZnPo2", "space_group": "I-4m2", "property": "refractive index and optical absorption", "method": {"name": "r²SCAN with spin–orbit coupling, by independent particles, with the shift that would give HSE06's gap without the coupling, and without excitons, local fields or phonons", "program": "dft", "known_error": "In our tests it missed 15 measured gaps of compounds of Tl, Pb or Bi by 0.4 eV on average, mostly too low, and eight refractive indices were 4% too high."}, "notes": ["Each transition is smeared by 0.1 eV, which limits how well an onset is placed.", "The remaining notes are on the crystal's structure and ground state.", "Nearly all the compounds of Po from which the hull is built are copies of like elements' compounds, so a missing competing phase is likelier than usual.", "The ground state's two gaps alone don't show whether spin–orbit coupling has inverted the bands.", "Without spin–orbit coupling, the gap in r²SCAN+rVV10 of a compound of Pb, Bi or Po can be far wider than the real one, as it is in PbTe and Bi₂Te₃.", "With spin–orbit coupling a gap in r²SCAN+rVV10 is usually too narrow, unless the bands are inverted, so it needn't be nearer the real one than the gap without."], "values": {"refractive_index_at_long_wavelengths": 2.81, "electronic_permittivity": 7.91, "refractive_index_at_589_nm": 3.13, "refractive_index_at_589_nm_by_polarisation": {"across c": 3.22, "along c": 2.94}, "birefringence_at_long_wavelengths": 0.02, "birefringence_at_589_nm": 0.28, "abbe_number": null, "onset_of_direct_absorption_at_1_per_μm_eV": 0.83, "onset_above_band_gap_eV": 0.08, "onset_of_direct_absorption_at_10_per_μm_eV": 2.0, "direct_absorption_at_589_nm_per_μm": 14, "efficiency_of_an_ideal_solar_cell_0.5_μm_thick_by_direct_absorption_percent": 23.0}, "structure": {"cell": {"a": 4.518, "c": 15.294}, "sites": [["Rb", "2a", 0, 0, 0], ["Li", "2c", 0, 0.5, 0.25], ["Zn", "2d", 0, 0.5, 0.75], ["Po", "4e", 0, 0, 0.3592]], "relaxed_in": "r²SCAN+rVV10", "starting_structure": "a guess, made by putting other elements into another crystal's structure, with its cell estimated from like compounds, by learned potentials and a fit to DFT's volumes"}, "ground_state": {"method": "r²SCAN+rVV10", "program": "dft", "energy_above_hull_meV_per_atom": 0, "magnetic_order": "none"}, "notes_on_the_results": {"notes": ["Every transition is moved up by 0.24 eV, which without the coupling would make the least direct gap 1.44 eV, as in HSE06. The coupling narrows r²SCAN's least direct gap by 0.69 eV, to 0.51 eV, which the shift makes 0.75 eV. It narrows r²SCAN's band gap by 0.67 eV, and the same change turns the 1.42 eV in HSE06 into 0.75 eV.", "The polarisations' onsets lie close together: their spread, from where one reaches 1 per μm to where all do, is 0.04 eV.", "Up to 8 eV, the mean ε₂, smoothed by 0.1 eV, has peaks of 4.4 at 2.2 eV, 5.0 at 3.0 eV and 10 at 4.4 eV.", "Light of 589 nm lies above the direct gap, so the index there is the real part of a complex one, which we haven't tested and which can change fast with the wavelength. The mean index doesn't rise from 656 nm to 486, where it is 3.05 and 2.86, so it has no Abbe number.", "Sunlight (AM1.5G) offers 57.7 mA/cm² above the band gap of 0.75 eV, of which a film 500 nm thick on a mirror, with no reflection at its front, absorbs 53.5. With only the radiative loss of a perfect absorber with that gap, a film's efficiency would be 23.0%.", "Without the coupling, by the same functional and shift, absorption would reach 1 per μm at 1.49 eV, which is 0.07 eV above its band gap of 1.42 eV; at 589 nm the absorption would be 5.5 per μm and the index 3.01; a film's efficiency would be 30.0%."]}, "run_times": {"this_property": ["r²SCAN single point, 2 runs (5 atoms): 5 s (75 k-points) and 13 s (243 k-points) on 4 vCPUs (Intel Xeon).", "r²SCAN single point with band energies, 2 runs (5 atoms, 75 k-points): 6 s (bands at 17 k-points) and 17 s (bands at 55 k-points) on 4 vCPUs.", "HSE06 single point with band energies (5 atoms, 147 k-points, bands at 4 k-points): 34 s on 16 vCPUs (Intel Xeon).", "r²SCAN+SOC single point with band energies (5 atoms, 75 k-points, with a search for the band edges over many further k-points): 41 s on 16 vCPUs (Intel Xeon).", "r²SCAN+SOC single point with independent-particle optics (5 atoms, 243 k-points, 15,552-point k-mesh for the optics, 56 empty bands): 43 min on 16 vCPUs (Intel Xeon).", "r²SCAN single point with independent-particle optics (5 atoms, 243 k-points, 15,552-point k-mesh for the optics, 28 empty bands): 3.6 min on 16 vCPUs (Intel Xeon).", "r²SCAN single point with independent-particle optics (5 atoms, 100 k-points, 28 empty bands, k·p interpolation between the k-points): 40 s on 4 vCPUs (AMD EPYC).", "Together these used 13 vCPU-hours."]}}